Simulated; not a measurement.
{"formula": "Nb3Sb(PO4)6", "space_group": "R3", "property": "elastic stiffness", "method": {"name": "r²SCAN, from the stresses under strains of about 1% with the atoms relaxed, at 0 K", "program": "dft", "known_error": "In our tests of r²SCAN on semiconductors and insulators without moments, the bulk modulus was typically 6% from the measured one (167 crystals), and the shear modulus 4%, mostly too high (57)."}, "notes": ["The constants are the independent ones, in Voigt's notation, with x along a and y in the plane of a and b.", "The first three moduli are a polycrystal's, as Hill's means of Reuss's and Voigt's bounds, and they give the sound speeds and the Debye temperature. The hydrostatic bulk modulus is a single crystal's, in the limit of zero pressure. The minimum conductivity is Cahill's estimate of what vibrations alone would carry in the same solid fully disordered, at high temperature, and isn't the crystal's.", "An elastically stable crystal can still have unstable vibrations.", "The values leave out spin–orbit coupling.", "The remaining notes are on the crystal's structure and ground state.", "The gap in r²SCAN is typically 20 to 30% too narrow, by our tests."], "values": {"bulk_modulus_GPa": 53.5, "shear_modulus_GPa": 29.3, "young_modulus_GPa": 74.4, "poisson_ratio": 0.27, "elastically_stable": true, "elastic_constants_GPa": {"C11": 97.3, "C12": 39.0, "C13": 37.6, "C33": 66.6, "C44": 43.3, "C14": -15.3, "C15": -2.9}, "density_g_per_cm3": 3.27, "hydrostatic_bulk_modulus_GPa": 52.5, "bulk_modulus_bounds_GPa": [52.5, 54.4], "shear_modulus_bounds_GPa": [25.7, 32.9], "universal_anisotropy_index": 1.4, "bulk_over_shear_modulus": 1.82, "young_moduli_along_x_y_z_GPa": [62.7, 62.7, 45.9], "linear_compressibilities_along_x_y_z_per_TPa": [4.64, 4.64, 9.78], "longitudinal_sound_speed_km_per_s": 5.32, "transverse_sound_speed_km_per_s": 3.0, "mean_sound_speed_km_per_s": 3.33, "debye_temperature_K": 407, "minimum_lattice_thermal_conductivity_W_per_m_K": 1.1}, "structure": {"cell": {"a": 8.743, "c": 22.339}, "sites": [["Nb", "3a", 0, 0, 0], ["Nb", "3a", 0, 0, 0.2188], ["Nb", "3a", 0, 0, 0.4984], ["Sb", "3a", 0, 0, 0.7199], ["P", "9b", 0.0005, 0.2842, 0.608], ["P", "9b", 0.024, 0.7451, 0.1081], ["O", "9b", 0.0195, 0.1949, 0.5511], ["O", "9b", 0.0456, 0.851, 0.1655], ["O", "9b", 0.0772, 0.8702, 0.0534], ["O", "9b", 0.0866, 0.8262, 0.7698], ["O", "9b", 0.149, 0.4656, 0.9306], ["O", "9b", 0.1746, 0.4441, 0.3268], ["O", "9b", 0.1642, 0.6868, 0.1142], ["O", "9b", 0.1824, 0.4525, 0.6195]], "relaxed_in": "r²SCAN", "starting_structure": "a calculated one from the Alexandria database"}, "ground_state": {"method": "r²SCAN", "program": "dft", "energy_above_hull_meV_per_atom": 0, "magnetic_order": "none"}, "run_times": {"this_property": ["r²SCAN relaxation in a fixed cell for the elastic constants, 5 runs (34 atoms, 50 k-points): from 23 s (5 steps) to 1.8 min (8 steps) on 16 vCPUs (AMD EPYC), summing to 6.9 min."]}}